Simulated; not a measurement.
{"formula": "Al4(PO4)3(OH)3", "space_group": "C2/c", "property": "Bader charges", "method": {"name": "r²SCAN, with Bader's analysis of the density", "program": "our DFT code", "known_error": "In our tests on over 100 crystals, our DFT code's and VASP's mean charges of an element differed by 0.01 e in the median, and by about 0.3 e at most, in perchlorates, where our DFT code's match a calculation with all the electrons."}, "notes": ["Sites are numbered by element in the order of the structure's list, and are given only where an element's atoms differ by 0.05 e or more.", "A Bader charge is not an oxidation state: in a salt it's usually smaller, and in an alloy it also counts how the atoms share the space.", "Our own script averages the atoms' charges, and gives any maximum of the density on a bond between two like atoms of a non-metal or metalloid to those atoms.", "The remaining notes are on the crystal's structure and ground state.", "The gap in r²SCAN is typically 20 to 30% too narrow, by our tests."], "structure": {"cell": {"a": 18.992, "b": 7.173, "c": 7.157, "beta": 101.81}, "sites": [["Al", "8f", 0.076, 0.2291, 0.159], ["Al", "8f", 0.1676, 0.4943, 0.8477], ["H", "4e", 0, 0.0033, 0.25], ["H", "8f", 0.2018, 0.293, 0.1084], ["P", "4e", 0, 0.6175, 0.25], ["P", "8f", 0.1686, 0.1336, 0.5885], ["O", "4e", 0, 0.1381, 0.25], ["O", "8f", 0.0213, 0.262, 0.9237], ["O", "8f", 0.0645, 0.4886, 0.2381], ["O", "8f", 0.1117, 0.0082, 0.1058], ["O", "8f", 0.1414, 0.2559, 0.4068], ["O", "8f", 0.1613, 0.3791, 0.0924], ["O", "8f", 0.1827, 0.2659, 0.7586], ["O", "8f", 0.2378, 0.0376, 0.5674]], "relaxed_in": "r²SCAN", "starting_structure": "a measured one from the Crystallography Open Database"}, "values": {"mean_charges_e": {"Al": 2.62, "H": 0.62, "P": 3.94, "O": -1.61}, "charges_of_unlike_sites_e": {"O1": -1.48, "O2": -1.63, "O3": -1.66, "O4": -1.63, "O5": -1.66, "O6": -1.48, "O7": -1.63, "O8": -1.63}, "mean_basin_volumes_Å3": {"Al": 3.2, "H": 2.0, "P": 2.6, "O": 14.1}}, "ground_state": {"method": "r²SCAN", "program": "our DFT code", "energy_above_hull_meV_per_atom": 0, "magnetic_order": "none"}, "run_times": {"this_property": ["Our DFT code, r²SCAN single point with Bader charges (50 atoms, 84 k-points): 35 s on 16 vCPUs (AMD EPYC)."]}}